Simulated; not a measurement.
{"material": "amorphous Ta₀.₉Be₀.₁O₂.₃₅ on monolayer MoS₂", "family": "amorphous insulators on monolayer channels", "design": {"channel": "MoS2", "host": "Ta", "guest": "Be", "share": 0.1, "nitrogen": 0}, "what": "one periodic stack of amorphous Ta₀.₉Be₀.₁O₂.₃₅ and monolayer MoS₂, with two interfaces", "formula": "Be3Mo12Ta30H8O82S24", "method": "A stack is periodic, with one perfect trigonal prismatic sheet of 12 formula units between the two faces of a film of the insulator. The film was melted and quenched alone by the learned potential PET-MAD, with every mass set to 25 u, and four hydrogens on each face, which extra anions balance (two H₂O in an oxide). Restraints kept it within 21 Å, the anions apart, and each hydrogen on an anion near its face. That potential, with D3's dispersion, laid the sheet on the film and set the stack's height. Then r²SCAN+rVV10 relaxed its atoms for up to about eight steps at Γ, and r²SCAN at one other k-point lined up the sheet and the film's middle by the potentials at their atoms. The insulator's edges are medians over 6 cells of the glass alone, which PET-MAD quenched and r²SCAN relaxed. They are from PBE0 with 1/ε∞ of exact exchange, in one snapshot of PET-MAD's zero-point and 300 K vibrations. The sheet is cut from the 2H crystal, as r²SCAN+rVV10 relaxes that. Its edges are the free sheet's in HSE06, each moved as spin–orbit coupling moves r²SCAN's. The code is our DFT code, but for the crystal, the spin–orbit shifts and the glass's ε∞, which are VASP's.", "check_against_measurements": {"summary": "This method failed its check, against 20 barriers for holes by photoemission on MoS₂ and WS₂ of one or more layers. A change of insulator was 1.31 eV off (root mean square), where 0.5 was allowed and predicting no change gives 1.28. The values were 1.0 eV off, and the worst, one each of TiO₂ and ZnO, 2.5 eV. Three changes of channel on silica were 0.95 eV off, against 0.57. Six conduction edges by internal photoemission were from 0.4 eV too low to 1.4 eV too high. These figures are from before hydrogen was tethered to the anions in the melt. The channel's gap, which the barrier for electrons subtracts, is unchecked, as are the density, the permittivity and the bonds.", "properties": {}}, "caveats": ["The barriers rest on the dipoles of the film's faces, which the potential and the assumed amount of hydrogen set, and the standard errors leave that out. The potential feels no long-range field, and nothing keeps a film unpolarised. So a stack's barriers are for the film's middle, between faces whose own can differ by 2 eV. An insulator that is grown on a sheet may meet it quite differently, and its screening of the sheet's gap isn't included.", "A stack has a gap if r²SCAN gives it over 0.3 eV at its one k-point. The others are averaged in, and the mean is unsound if they are the majority.", "By our own rule, a cell is partly crystallised if its cations' strongest Bragg peak is over half a perfect crystal's. Glassy ones have 0.15 to 0.4 of it, and some lie between.", "The hybrid's gaps of these glasses can miss those of real films by about 2 eV either way. Silica's is 9.9 eV against a measured 8.9 (Afanas'ev and Stesmans, 2000).", "The quick quench leaves defects in some films, such as molecules of water, or silicon with under four anions."], "this_stack": {"electron_barrier_ev": 1.39, "hole_barrier_ev": 1.986, "r2scan_gap_at_one_k_point_ev": 2.114}, "mean_of_all_stacks": {"electron_barrier_ev": 1.167, "hole_barrier_ev": 2.209, "percent_with_a_gap": 100.0}, "partly_crystallised": false, "strongest_bragg_peak_of_the_cations": 0.225, "closest_pair_across_without_hydrogen": {"atoms": "S–O", "angstrom": 2.91}, "hydrogens_on_no_anion": 0, "oxygens_with_two_or_more_hydrogens": 1, "quench_ps": 14.4, "structure_from_learned_potential": {"lattice_angstrom": [[11.0, 0.0, 0.0], [-5.5, 9.526, 0.0], [0.0, 0.0, 26.681]], "sites_fractional": [["Mo", 0.1673, 0.6752, 0.0482], ["S", 0.8334, 0.34, 0.9902], ["S", 0.8355, 0.3419, 0.1067], ["Mo", 0.3338, 0.0071, 0.0489], ["S", 0.0002, 0.6742, 0.9897], ["S", 1.0, 0.6753, 0.1061], ["Mo", 0.1676, 0.1734, 0.048], ["S", 0.8331, 0.84, 0.99], ["S", 0.8346, 0.8409, 0.1068], ["Mo", 0.3342, 0.5065, 0.0484], ["S", 0.0004, 0.1729, 0.9898], ["S", 0.0006, 0.1731, 0.1062], ["Mo", 0.5004, 0.8407, 0.0494], ["S", 0.168, 0.508, 0.99], ["S", 0.1681, 0.509, 0.1055], ["Mo", 0.5007, 0.3408, 0.0486], ["S", 0.1681, 0.0068, 0.9901], ["S", 0.1664, 0.0069, 0.1065], ["Mo", 0.6684, 0.674, 0.0488], ["S", 0.3349, 0.3407, 0.9899], ["S", 0.3336, 0.3403, 0.1067], ["Mo", 0.8342, 0.006, 0.0483], ["S", 0.5016, 0.6738, 0.9915], ["S", 0.5006, 0.6732, 0.1071], ["Mo", 0.6675, 0.1739, 0.049], ["S", 0.3345, 0.8419, 0.9908], ["S", 0.3329, 0.8405, 0.1074], ["Mo", 0.8334, 0.5075, 0.0482], ["S", 0.5008, 0.174, 0.9909], ["S", 0.5006, 0.1744, 0.107], ["Mo", 0.9998, 0.8408, 0.048], ["S", 0.6666, 0.5073, 0.9902], ["S", 0.6674, 0.5072, 0.1068], ["Mo", 0.001, 0.3402, 0.0481], ["S", 0.6675, 0.0069, 0.9911], ["S", 0.6685, 0.0076, 0.1072], ["Be", 0.4754, 0.8566, 0.5701], ["Ta", 0.9262, 0.3926, 0.3363], ["O", 0.7989, 0.6812, 0.3345], ["Ta", 0.8155, 0.9636, 0.5944], ["O", 0.953, 0.4612, 0.6101], ["O", 0.0027, 0.3713, 0.4073], ["O", 0.7245, 0.4919, 0.6362], ["O", 0.5295, 0.9877, 0.7064], ["O", 0.5933, 0.6267, 0.7002], ["O", 0.3215, 0.2164, 0.319], ["O", 0.7821, 0.5023, 0.7325], ["Ta", 0.5028, 0.1195, 0.8115], ["O", 0.0684, 0.1677, 0.3718], ["O", 0.4631, 0.5844, 0.859], ["Ta", 0.5528, 0.0879, 0.4205], ["O", 0.0003, 0.5869, 0.3716], ["O", 0.8278, 0.9701, 0.4292], ["Ta", 0.1914, 0.2839, 0.3135], ["O", 0.329, 0.4221, 0.5009], ["O", 0.321, 0.4079, 0.3682], ["Ta", 0.2126, 0.5319, 0.7294], ["Ta", 0.0497, 0.551, 0.442], ["O", 0.2504, 0.9666, 0.6624], ["O", 0.5226, 0.7021, 0.3597], ["O", 0.5891, 0.0976, 0.8825], ["O", 0.3261, 0.5476, 0.6775], ["Ta", 0.1433, 0.5016, 0.2437], ["O", 0.4773, 0.4216, 0.7651], ["O", 0.6324, 0.6552, 0.5243], ["O", 0.017, 0.433, 0.5018], ["O", 0.565, 0.7871, 0.4579], ["O", 0.8747, 0.653, 0.5568], ["O", 0.0535, 0.9898, 0.6171], ["Ta", 0.44, 0.7659, 0.4076], ["O", 0.2139, 0.0294, 0.4991], ["Ta", 0.3546, 0.5364, 0.5563], ["Ta", 0.2578, 0.1273, 0.6285], ["O", 0.6795, 0.571, 0.8218], ["O", 0.8621, 0.1908, 0.3386], ["O", 0.8423, 0.7879, 0.7548], ["O", 0.1795, 0.3513, 0.7507], ["O", 0.3836, 0.7081, 0.5384], ["O", 0.8039, 0.7119, 0.4359], ["O", 0.9889, 0.6907, 0.6606], ["O", 0.097, 0.6216, 0.2054], ["O", 0.2897, 0.4029, 0.2544], ["Ta", 0.2184, 0.2158, 0.4968], ["O", 0.4832, 0.8234, 0.896], ["O", 0.8612, 0.5154, 0.4496], ["O", 0.7432, 0.157, 0.4292], ["O", 0.0664, 0.0609, 0.7706], ["O", 0.3282, 0.2347, 0.4402], ["O", 0.6419, 0.914, 0.573], ["Ta", 0.9673, 0.3447, 0.5639], ["Ta", 0.2652, 0.8948, 0.5085], ["Ta", 0.4757, 0.7576, 0.828], ["O", 0.5256, 0.2812, 0.8522], ["Be", 0.4726, 0.5737, 0.6638], ["O", 0.2448, 0.7295, 0.7173], ["Ta", 0.7243, 0.1107, 0.7102], ["O", 0.4997, 0.1834, 0.3786], ["O", 0.1289, 0.7279, 0.4785], ["O", 0.3234, 0.6297, 0.7878], ["O", 0.7795, 0.0216, 0.6627], ["Ta", 0.4855, 0.4301, 0.8355], ["O", 0.3283, 0.6563, 0.2395], ["Ta", 0.246, 0.2216, 0.7626], ["O", 0.2421, 0.2193, 0.5685], ["Ta", 0.746, 0.8076, 0.4759], ["O", 0.7993, 0.7824, 0.6148], ["O", 0.7515, 0.243, 0.558], ["O", 0.4017, 0.8103, 0.6239], ["O", 0.3596, 0.1223, 0.7733], ["Ta", 0.8748, 0.4826, 0.6728], ["O", 0.0255, 0.4788, 0.7119], ["O", 0.0511, 0.195, 0.4741], ["O", 0.7766, 0.9332, 0.2997], ["O", 0.45, 0.9217, 0.8135], ["O", 0.6548, 0.1871, 0.7713], ["O", 0.4434, 0.981, 0.549], ["Ta", 0.6893, 0.5953, 0.7508], ["O", 0.6555, 0.8326, 0.8015], ["Ta", 0.6725, 0.744, 0.3134], ["O", 0.7718, 0.2746, 0.6768], ["O", 0.5966, 0.4699, 0.3933], ["O", 0.1302, 0.4365, 0.3143], ["O", 0.8688, 0.9197, 0.5278], ["O", 0.8353, 0.0893, 0.7613], ["O", 0.0726, 0.3488, 0.1984], ["Ta", 0.3519, 0.876, 0.6767], ["Ta", 0.9919, 0.7915, 0.605], ["Ta", 0.6817, 0.5654, 0.5769], ["O", 0.0317, 0.1623, 0.2749], ["O", 0.275, 0.2261, 0.6862], ["Ta", 0.4198, 0.3128, 0.3798], ["O", 0.4425, 0.1751, 0.607], ["O", 0.9382, 0.1641, 0.5802], ["O", 0.9041, 0.9663, 0.8575], ["O", 0.1729, 0.4379, 0.5802], ["Ta", 0.7974, 0.5614, 0.3886], ["O", 0.1598, 0.8318, 0.5714], ["O", 0.9435, 0.4457, 0.27], ["O", 0.2509, 0.6324, 0.4175], ["Ta", 0.9277, 0.1612, 0.4123], ["Ta", 0.8681, 0.95, 0.7881], ["Be", 0.8865, 0.0891, 0.3006], ["O", 0.4896, 0.5445, 0.6065], ["O", 0.5989, 0.3889, 0.5459], ["O", 0.5779, 0.6509, 0.2593], ["O", 0.5153, 0.9384, 0.3731], ["O", 0.3954, 0.9104, 0.4529], ["O", 0.5327, 0.1773, 0.4819], ["Ta", 0.5681, 0.199, 0.5502], ["O", 0.7581, 0.3922, 0.351], ["O", 0.2856, 0.2864, 0.8299], ["H", 0.3903, 0.4701, 0.2543], ["H", 0.4188, 0.6616, 0.2445], ["H", 0.0009, 0.5985, 0.2098], ["H", 0.0613, 0.263, 0.2137], ["H", 0.6022, 0.1592, 0.9103], ["H", 0.5583, 0.0012, 0.8948], ["H", 0.9924, 0.026, 0.8739], ["H", 0.4917, 0.7688, 0.9229]]}, "structure_after_r2scan": {"lattice_angstrom": [[11.0, 0.0, 0.0], [-5.5, 9.526, 0.0], [0.0, 0.0, 26.681]], "sites_fractional": [["Mo", 0.1664, 0.6817, 0.0487], ["S", 0.8327, 0.3474, 0.9905], ["S", 0.8351, 0.349, 0.1078], ["Mo", 0.3327, 0.0144, 0.0496], ["S", 0.9993, 0.6811, 0.9901], ["S", 0.9994, 0.6818, 0.1069], ["Mo", 0.1667, 0.1812, 0.0487], ["S", 0.8326, 0.8476, 0.9903], ["S", 0.8338, 0.8482, 0.1077], ["Mo", 0.3325, 0.514, 0.0488], ["S", 0.9996, 0.1806, 0.9901], ["S", 0.9997, 0.1807, 0.1068], ["Mo", 0.4994, 0.8484, 0.0497], ["S", 0.1667, 0.5151, 0.9899], ["S", 0.167, 0.5157, 0.1065], ["Mo", 0.4998, 0.349, 0.0494], ["S", 0.167, 0.0146, 0.9903], ["S", 0.1655, 0.0145, 0.1076], ["Mo", 0.6674, 0.6814, 0.0494], ["S", 0.3337, 0.3482, 0.9902], ["S", 0.3321, 0.3479, 0.1077], ["Mo", 0.8329, 0.014, 0.0489], ["S", 0.5004, 0.6814, 0.9918], ["S", 0.4993, 0.6806, 0.1079], ["Mo", 0.6675, 0.1818, 0.0497], ["S", 0.3332, 0.8491, 0.991], ["S", 0.3318, 0.8472, 0.1082], ["Mo", 0.8329, 0.5143, 0.0488], ["S", 0.5003, 0.1821, 0.9917], ["S", 0.5, 0.1819, 0.108], ["Mo", 0.9995, 0.8482, 0.0486], ["S", 0.6661, 0.5147, 0.9905], ["S", 0.6671, 0.5149, 0.1079], ["Mo", 0.0002, 0.3482, 0.0486], ["S", 0.6661, 0.0147, 0.9911], ["S", 0.6672, 0.0147, 0.1081], ["Be", 0.4773, 0.8544, 0.5694], ["Ta", 0.9321, 0.3967, 0.3368], ["O", 0.8075, 0.6837, 0.3368], ["Ta", 0.8172, 0.9619, 0.5963], ["O", 0.9589, 0.4586, 0.6107], ["O", 0.0046, 0.3709, 0.4073], ["O", 0.7254, 0.4855, 0.6347], ["O", 0.5297, 0.9936, 0.7028], ["O", 0.5923, 0.6223, 0.6987], ["O", 0.3256, 0.2185, 0.317], ["O", 0.7809, 0.5014, 0.7313], ["Ta", 0.4999, 0.1105, 0.8108], ["O", 0.0699, 0.1671, 0.3707], ["O", 0.4663, 0.5802, 0.8578], ["Ta", 0.5549, 0.0873, 0.4186], ["O", 0.0045, 0.5886, 0.3731], ["O", 0.8334, 0.9696, 0.4298], ["Ta", 0.1931, 0.2827, 0.312], ["O", 0.3337, 0.4222, 0.4989], ["O", 0.3217, 0.4063, 0.3673], ["Ta", 0.2123, 0.5285, 0.7284], ["Ta", 0.0529, 0.551, 0.4429], ["O", 0.2455, 0.9607, 0.6603], ["O", 0.532, 0.7026, 0.3636], ["O", 0.5189, 0.0612, 0.886], ["O", 0.3235, 0.5424, 0.6758], ["Ta", 0.1496, 0.5081, 0.2452], ["O", 0.4761, 0.4173, 0.7643], ["O", 0.6263, 0.652, 0.525], ["O", 0.0196, 0.4326, 0.502], ["O", 0.569, 0.7955, 0.4602], ["O", 0.8754, 0.6537, 0.5565], ["O", 0.0508, 0.9899, 0.6172], ["Ta", 0.4432, 0.7666, 0.4089], ["O", 0.2192, 0.0302, 0.4985], ["Ta", 0.3623, 0.5374, 0.5546], ["Ta", 0.2589, 0.1254, 0.6275], ["O", 0.6813, 0.5661, 0.8206], ["O", 0.8644, 0.1927, 0.3379], ["O", 0.8487, 0.7861, 0.7511], ["O", 0.1809, 0.347, 0.7494], ["O", 0.3837, 0.7067, 0.5371], ["O", 0.8013, 0.7079, 0.438], ["O", 0.9902, 0.6883, 0.6599], ["O", 0.1102, 0.6281, 0.2039], ["O", 0.2898, 0.4078, 0.2527], ["Ta", 0.2214, 0.2173, 0.4955], ["O", 0.4791, 0.8153, 0.8933], ["O", 0.8634, 0.5138, 0.4507], ["O", 0.7451, 0.1552, 0.4283], ["O", 0.069, 0.0599, 0.7698], ["O", 0.3264, 0.2295, 0.4382], ["O", 0.644, 0.9121, 0.5738], ["Ta", 0.9728, 0.3437, 0.564], ["Ta", 0.2694, 0.8957, 0.5081], ["Ta", 0.4774, 0.7494, 0.8254], ["O", 0.5289, 0.2771, 0.8497], ["Be", 0.4701, 0.5677, 0.6631], ["O", 0.2509, 0.7284, 0.7164], ["Ta", 0.7242, 0.1091, 0.7114], ["O", 0.5029, 0.1841, 0.3769], ["O", 0.1318, 0.7288, 0.4781], ["O", 0.3209, 0.6208, 0.7872], ["O", 0.7816, 0.0193, 0.6638], ["Ta", 0.4884, 0.4254, 0.8348], ["O", 0.3324, 0.6673, 0.2513], ["Ta", 0.2495, 0.2205, 0.7618], ["O", 0.2437, 0.2173, 0.5674], ["Ta", 0.7475, 0.809, 0.4769], ["O", 0.7989, 0.7786, 0.6154], ["O", 0.7549, 0.2445, 0.5573], ["O", 0.401, 0.8056, 0.6228], ["O", 0.3587, 0.1144, 0.7723], ["Ta", 0.8755, 0.4815, 0.6724], ["O", 0.0254, 0.4788, 0.7126], ["O", 0.0528, 0.196, 0.4738], ["O", 0.7803, 0.9337, 0.3016], ["O", 0.4574, 0.9145, 0.8085], ["O", 0.6584, 0.1816, 0.773], ["O", 0.4468, 0.9785, 0.5483], ["Ta", 0.6908, 0.5968, 0.7499], ["O", 0.6534, 0.8154, 0.7964], ["Ta", 0.6795, 0.745, 0.3162], ["O", 0.776, 0.2734, 0.678], ["O", 0.5976, 0.4694, 0.393], ["O", 0.1295, 0.4307, 0.3147], ["O", 0.8711, 0.9164, 0.529], ["O", 0.8342, 0.082, 0.7622], ["O", 0.0723, 0.3556, 0.1992], ["Ta", 0.3516, 0.874, 0.6749], ["Ta", 0.9937, 0.7922, 0.6049], ["Ta", 0.6822, 0.5637, 0.5765], ["O", 0.0334, 0.1609, 0.2741], ["O", 0.2804, 0.2247, 0.6855], ["Ta", 0.4212, 0.312, 0.3788], ["O", 0.443, 0.171, 0.6057], ["O", 0.9391, 0.162, 0.5806], ["O", 0.8984, 0.9464, 0.8558], ["O", 0.1793, 0.4362, 0.5781], ["Ta", 0.7986, 0.5598, 0.3901], ["O", 0.1604, 0.8329, 0.5704], ["O", 0.9572, 0.4656, 0.272], ["O", 0.2541, 0.6303, 0.4188], ["Ta", 0.9298, 0.1608, 0.4114], ["Ta", 0.8721, 0.9445, 0.7863], ["Be", 0.8895, 0.09, 0.3009], ["O", 0.4908, 0.5397, 0.6065], ["O", 0.5987, 0.3877, 0.5448], ["O", 0.581, 0.6488, 0.2633], ["O", 0.5173, 0.9363, 0.3723], ["O", 0.3971, 0.9107, 0.4515], ["O", 0.5346, 0.1749, 0.4809], ["Ta", 0.5712, 0.1989, 0.5491], ["O", 0.7619, 0.3915, 0.3528], ["O", 0.2877, 0.2806, 0.8293], ["H", 0.3907, 0.4741, 0.2539], ["H", 0.4225, 0.6705, 0.2535], ["H", 0.0178, 0.6156, 0.2084], ["H", 0.0672, 0.2695, 0.2112], ["H", 0.5233, 0.1189, 0.9144], ["H", 0.5034, 0.9652, 0.8956], ["H", 0.972, 0.0147, 0.8769], ["H", 0.4875, 0.7616, 0.9207]]}, "definitions": "The barrier for holes is the channel's valence edge less the insulator's, and that for electrons is the insulator's conduction edge less the channel's. By our own rule, the glass's valence edge passes over one filled level for every 20 anions, which in oxides usually puts it 0.2 to 0.7 eV under the highest, and with nitrogen can put it further. Its conduction edge passes over up to as many empty levels that are spread over fewer than ten atoms.", "run_times": ["r²SCAN and HSE06 on the channel in our DFT code, 2 runs (3 to 12 atoms): 8 to 30 s each on 16 vCPUs (AMD EPYC, Intel Xeon).", "melt, quench and vibrations of the glass with PET-MAD, 6 runs (97 atoms): 1,395 to 1,918 s each on 4 vCPUs (AMD EPYC).", "r²SCAN relaxation of the glass in our DFT code, 6 runs (97 atoms): 263 to 558 s each on 16 vCPUs (AMD EPYC, Intel Xeon).", "levels of the glass in our DFT code, once with HSE06 and twice with dielectric-dependent PBE0, 6 runs (97 atoms): 185 to 330 s each on 16 vCPUs (AMD EPYC).", "melt and quench of the film with PET-MAD, 16 runs (123 atoms): 1,360 to 2,225 s each on 4 vCPUs (AMD EPYC).", "relaxation of the sheet on the film with PET-MAD and D3, 16 runs (159 atoms): 484 to 1,127 s each on 4 vCPUs (AMD EPYC).", "r²SCAN+rVV10 relaxation of the stack in our DFT code, 16 runs (159 atoms): 62 to 156 s each on 16 vCPUs (AMD EPYC, Intel Xeon)."]}